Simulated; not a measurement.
{"formula": "LaAu3Sc4O12", "space_group": "Im-3", "property": "Seebeck coefficient against doping and temperature", "of": {"carriers": "holes"}, "method": {"name": "Boltzmann equation at a constant relaxation time, on r²SCAN's bands with spin–orbit coupling", "program": "The DFT code and BoltzTraP2 26.3.1", "known_error": "In our only tests with gaps over 1 eV in r²SCAN, on three oxides and TiCoSb, whose gaps reach 2.2 eV, it fell short of all 14 measured coefficients, typically by a third."}, "notes": ["BoltzTraP2 interpolated the bands from 84 k-points that symmetry leaves distinct, and misses further points near the edges by about 2 meV.", "Each mass is that of one parabolic band with as many holes and the same conductivity or Seebeck coefficient.", "While one sign of carrier conducts, the coefficient depends on how the relaxation time changes with energy, and not on its length. The second set of values has scattering in proportion to the density of states, which in doped crystals missed measurements by more, nearly always falling short, and sometimes had the wrong sign.", "Doping only moves the Fermi level in the static crystal's bands, which is crude at 10²¹ per cm³. Phonon drag and polarons are left out, and whether the crystal can be so doped or so heated isn't calculated.", "The remaining notes are on the crystal's structure and ground state.", "In our tests on compounds of Rh, Ir, Pd, Pt or Au with oxygen or a halogen, the gap in r²SCAN was typically 30 to 50% narrower than HSE06's, which may itself be too wide."], "caution": "Some of these results are doubtful; see the notes after them.", "values": {"net_doping_per_cm3": [1e+18, 1e+19, 1e+20, 1e+21], "seebeck_coefficient_microvolt_per_K": {"300 K": [755, 557, 358, 158], "600 K": [798, 600, 401, 201], "900 K": [825, 627, 428, 228]}, "seebeck_coefficient_with_scattering_by_density_of_states_microvolt_per_K": {"300 K": [731, 532, 335, 143], "600 K": [785, 587, 388, 189], "900 K": [814, 616, 417, 217]}, "conductivity_over_relaxation_time_1e18_per_ohm_m_s": {"300 K": [0.011, 0.11, 1.1, 10], "600 K": [0.0075, 0.075, 0.75, 6.9], "900 K": [0.0053, 0.053, 0.53, 4.9]}, "fermi_level_below_the_valence_band_top_eV": {"300 K": [-0.18, -0.12, -0.06, 0.01], "600 K": [-0.4, -0.28, -0.16, -0.03], "900 K": [-0.64, -0.46, -0.28, -0.09]}, "conductivity_mass_in_electron_masses": {"300 K": [2.5, 2.5, 2.5, 2.8], "600 K": [3.7, 3.7, 3.8, 4.1], "900 K": [5.3, 5.3, 5.3, 5.7]}, "seebeck_mass_in_electron_masses": {"300 K": [7.6, 7.6, 7.5, 6.6], "600 K": [5.3, 5.3, 5.3, 4.8], "900 K": [4.3, 4.3, 4.3, 4.1]}, "highest_power_factor_over_relaxation_time_1e10_W_per_m_K2_s": {"300 K": 27, "600 K": 28, "900 K": 26}, "doping_at_that_power_factor_per_cm3": {"300 K": 7e+20, "600 K": 1e+21, "900 K": 1e+21}, "seebeck_coefficient_at_that_power_factor_microvolt_per_K": {"300 K": 189, "600 K": 201, "900 K": 228}, "gap_of_these_bands_eV": 2.21}, "structure": {"cell": {"a": 7.845}, "sites": [["La", "2a", 0, 0, 0], ["Au", "6b", 0, 0.5, 0.5], ["Sc", "8c", 0.25, 0.25, 0.25], ["O", "24g", 0, 0.1654, 0.3018]], "relaxed_in": "r²SCAN", "starting_structure": "a calculated one from the Alexandria database"}, "ground_state": {"method": "r²SCAN", "program": "dft", "energy_above_hull_meV_per_atom": 0, "magnetic_order": "none"}, "notes_on_the_results": {"notes": ["The bands have a gap of 2.21 eV, against a gap of 2.22 eV without spin–orbit coupling. r²SCAN puts empty f bands too low and filled ones too high, so these results would be unreliable if the narrow f bands of La lay near a band edge, which this calculation doesn't tell.", "Within 0.3 eV of their top, the valence bands have maxima at a point near k = (0.46, 0.01, 0) (6 valleys), at a point near k = (0.47, 0, 0.31) (12 valleys, 0.14 eV lower), at H (one valley, 0.21 eV lower), at a point near k = (0.22, 0.22, 0.22) (8 valleys, 0.23 eV lower) and further off at other points. Here k is in the reciprocal axes of the conventional cell. Valleys with a barrier of under 15 meV between them count as one.", "The highest power factor is sought among the dopings of 10¹⁷ to 10²¹ per cm³ that give the coefficient the carriers' own sign, and leave the Fermi level within 0.5 eV of the gap. At 600 and 900 K it is still rising at one of those limits."]}, "run_times": {"this_property": ["r²SCAN+SOC single point with band energies, 2 runs (20 atoms, 32 k-points): 26 s (bands at 18 k-points) and 64 s (bands at 102 k-points) on 16 vCPUs (Intel Xeon).", "BoltzTraP2, band interpolation and Boltzmann transport (20 atoms, 16 bands, 84 irreducible k-points): 7 s on 4 vCPUs (Intel Xeon).", "BoltzTraP2, band interpolation and search for valleys (20 atoms, 16 bands, 84 irreducible k-points): 2 s on 4 vCPUs (Intel Xeon).", "Together these used 25 vCPU-minutes."]}}